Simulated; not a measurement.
{"formula": "MgRuSn", "space_group": "Imma", "property": "optical response and colour of a metal", "method": {"name": "r²SCAN", "program": "dft", "known_error": "In our tests on 21 metals, its reflectance near 633 nm missed the measured one by 4 percentage points in the median, but by 19 to 28 in copper, TiN and AuAl₂, and in an earlier test by 38 in VN."}, "notes": ["The spectrum is that of independent particles, without local fields or spin–orbit coupling. The free electrons' damping isn't calculated, but taken as 0.1 eV. The transitions between bands are smeared by 0.1 eV, and their lifetimes, which would smooth peaks and dips, are left out.", "A reflectance is a flat surface's at normal incidence, and the colour is that of its mirror reflection in daylight. They and ε are means over polarisations. The film is free-standing and has that mean ε, and the sunlight is AM1.5G. The sphere is far smaller than the wavelength, and a value for a range is a mean over photon energy.", "The lowest plasmon is taken as the first energy at which ε₁ rises through zero with an ε₂ under 2, or under 5 if that zero is sharp. The strongest peak of energy loss can lie far higher. Over 8 eV ε₁ often grazes zero, so the plasmon can be many eV wide, and another zero could have counted. Its energy hasn't been tested against measurement."], "values": {"unscreened_plasma_energy_of_free_electrons_eV": 4.23, "least_unscreened_plasma_energy_over_polarisations_eV": 3.63, "polarisation_of_plasmon_and_onset": "along c", "lowest_plasmon_eV": 15.34, "interband_onset_eV": null, "reflectance_percent": {"450 nm": 36, "550 nm": 42, "633 nm": 42, "650 nm": 43}, "permittivity_at_633_nm": {"ε1": 0.91, "ε2": 9.5}, "interband_ε2": {"0.5 eV": 76, "0.75 eV": 22, "1 eV": 11, "1.25 eV": 11, "1.5 eV": 11, "2 eV": 9.2, "3 eV": 8.2, "5 eV": 7.5}, "colour_CIELAB": {"L*": 70, "a*": -3, "b*": 6, "C*": 6}, "sunlight_absorbed_by_an_opaque_piece_percent": 47, "daylight_through_a_10_nm_film_percent": 41, "width_of_hyperbolic_range_eV": 0.0, "absorption_of_a_small_sphere_in_water_um2_per_um3": {"400 to 700 nm": 22, "700 to 1350 nm": 9.7}, "mean_interband_ε2_from_800_to_2500_nm": 20}, "structure": {"cell": {"a": 6.001, "b": 6.418, "c": 6.271}, "sites": [["Mg", "4a", 0, 0, 0], ["Ru", "4c", 0.25, 0.25, 0.25], ["Sn", "4b", 0, 0, 0.5]], "relaxed_in": "r²SCAN", "starting_structure": "a calculated one from the Alexandria database"}, "ground_state": {"method": "r²SCAN", "program": "dft", "energy_above_hull_meV_per_atom": 55, "magnetic_order": "none"}, "notes_on_the_results": {"notes": ["The free electrons' plasma energy is 4.23 eV (3.6 along a, 4.3 along b and 4.7 along c). The plasmon is given for light polarised along c, where the crystal conducts best. That polarisation's ε₁ first rises through zero at 2.04 eV, but with an ε₂ of 8.9 that is too damped to count as a plasmon. The lowest zero that is sharp, or has little loss, is the plasmon at 15.34 eV.", "Up to 8 eV, the mean ε₂ of the transitions between bands has a local peak of 13 at 4.2 eV. For light polarised along c, the ε₂ of the transitions between bands is already over 1 at 0.3 eV, the lowest energy that is looked at, so no onset is given. A clear window, in which it stays under 1 just above the plasmon, is looked for only where the plasmon lies under 5 eV.", "At 633 nm, by axis, ε is 6.4 + 10i along a, −2.8 + 9.7i along b and −0.95 + 8.6i along c. Depending on the polarisation, it reflects 37% along a, 49% along b and 42% along c, a contrast of 12 points.", "The absorption of a small sphere of it in water has no strong, clear peak between 0.5 and 5 eV, but rises to 66 μm² per μm³ by 5 eV. The sphere's plasmon needs ε₁ near −3.5 and a small ε₂.", "From 1.10 eV to 2.18 eV, ε₁ is negative for one polarisation and positive for another, and that is the widest of several such stretches. But to count as hyperbolic it has to be larger in size than ε₂ in both, and no such range is 0.05 eV wide. Within that stretch it comes nearest at 1.71 eV, where ε is 5.4 + 9.4i along a, −4.4 + 11i along b and −4.9 + 8.3i along c.", "The remaining notes are on the crystal's structure and ground state.", "The crystal lies 55 meV per atom above another structure of this formula, one from OQMD in space group P4/nmm."]}, "run_times": {"this_property": ["r²SCAN single point with independent-particle optics (6 atoms, 500 k-points, 88 bands, k·p interpolation between the k-points): 77 s on 4 vCPUs (Intel Xeon)."]}}